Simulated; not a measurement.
{"step": "SiI2N(CH3)2* → N(CH3)2* + SiI2*", "face": "C49-TiSi₂(021)", "about": "Part of a network of reactions for the thermal atomic layer deposition of TiSi2 on itself. The slab was cut from the crystal at rev-vdW-DF2's lattice (a = 3.537, b = 13.585, c = 3.572 Å), and is 8.6 Å thick, with its lowest 56% of atoms held and Si outermost. In rev-vdW-DF2 it had the lowest surface energy, by only 0.1%, of 34 endings of 9 low-index faces that aren't polar, each in its smallest cell, at chemical potentials midway between those of the film's equilibria with its two neighbouring solids. In rev-vdW-DF2's tests of this slab with Cl, CO and an adatom, a finer k-mesh than the energies' moved an energy of adsorption by up to 0.010 eV (0.7%), a wider cell (where the site was the same) by 0.01 eV (0.8%), and more held layers by 0.04 eV (3.3%), where the percentages are of those energies' mean size. By rev-vdW-DF2's static energies this ending would take up more Si even at the film's Si-poor limit, so a lone fragment here binds to a face that would probably be partly covered. The solid TiSi2 of a cycle's reactions is the usual form, against which this one's static energy is -0.015 eV an atom in rev-vdW-DF2. The film is taken to be this form of the crystal, though it may grow in another, or be amorphous.", "method": "Plane-wave PAW DFT in our DFT code. rev-vdW-DF2 made the structures and vibrations, from starts that learned potentials proposed, and r²SCAN+rVV10, optB88-vdW and RPBE are single points on those structures. optB88-vdW is close kin to rev-vdW-DF2, so their agreement shows little, and RPBE has no dispersion, so it binds large fragments too weakly. A star marks what is adsorbed. Each fragment is alone in its cell on a clean face, where a film that grows is crowded and rough. Energies are electronic, with no zero-point energy unless they say so. The slab is Ti30Si60, with its lowest 50 atoms held, in a cell of 1.36 nm² by 25 Å, with a dipole correction. Its k-mesh is 2×2 shifted for structures and 3×3 for energies, which are extrapolated from a Gaussian smearing of 0.2 eV. Each energy had a search for lower electronic states. rev-vdW-DF2's also tested for a magnet, and the other methods have spin only where it found one. Wavenumbers are with the slab held still, so by the reduced mass the stretch of a bond to one of its atoms is too low, by up to about half where that atom is much the lighter. Reactants and products are each at their lowest found, and apart, from runs that aren't among those timed here. Atoms count as bonded within 1.22 times the sum of their covalent radii plus 0.1 Å, and hollows of different stacking aren't told apart.", "search": "The learned potential PET-MAD began 18 scans and 40 guesses with the bonds half made, and refined the lowest, which it also tried at 24 other places. Another learned potential climbed from 32 copies of the lowest tops. DFT tried 1 of the lowest paths, and a lower one may exist. Moves between sites and conformers are taken to be faster than the step. One calculator jumped between all these structures, which is the likely cause of any warning on its trajectory's energy.", "known_errors": ["Against 15 barriers of small molecules on Ru, Rh, Ir and NiAl, derived from measurements (three are those of functionals that match molecular beams, one of them RPBE), the mean absolute error was 0.41 eV (46% of the mean size) in rev-vdW-DF2, 0.50 (55%) in r²SCAN+rVV10, 0.35 (39%) in optB88-vdW and 0.16 (18%) in RPBE. On average rev-vdW-DF2 put the 7 from the gas 0.56 eV (77%) too low, the 5 splittings on the surface 0.29 eV (31%) too low and the 3 recombinations 0.28 eV (22%) too high. In rev-vdW-DF2, 29 differences between them of over 0.2 eV (0.87 on average) were 58% off, and 86% had the right sign. So rev-vdW-DF2 missed our pass mark (0.2 eV and 25%, with differences under 50% off and 85% right in sign). RPBE met it. Trends between faces are barely tested. No measured case had a halogen, a precursor or a large ligand, or was on Mo or a silicide.", "A random 162 steps were searched again on PET-MAD alone, about three times as hard and from another seed. In rev-vdW-DF2 its top was over 0.1 eV lower (about 14% of a typical barrier) in 24, and that much higher in 11. Only 10 of the lower ones were converged saddles that lead to the products, and those were at most 0.5 eV lower.", "As a test of the program alone, VASP made r²SCAN+rVV10 single points on the same structures for 1099 steps of smaller fragments without spin. Its barriers differed from our DFT code's by a mean 0.004 eV (0.6% of their mean size), and by at most 0.03."], "outcome": "The top is a saddle that was converged on DFT's forces, with a negative curvature along its mode. DFT relaxations from its two sides gave the structures before and after it. Those could stop at 0.05 eV/Å, so either may be a shelf and no true minimum.", "top_above_the_reactants_eV": {"rev-vdW-DF2": 0.4, "r²SCAN+rVV10": 0.41, "optB88-vdW": 0.33, "RPBE": 0.32, "range": "0.09 eV, 25% of their mean size (0.08 eV without RPBE)"}, "reaction_energy_eV": {"rev-vdW-DF2": -0.25, "r²SCAN+rVV10": -0.24, "optB88-vdW": -0.27, "RPBE": -0.34, "range": "0.10 eV, 36% of their mean size (0.03 eV without RPBE)", "signs": "agree"}, "rates": {"about": "By transition-state theory, at kT/h over the highest in free energy of the top and the two sides, with no tunnelling, diffusion or count of equivalent paths. Where two fragments meet, a constant is per site, and is to be multiplied by both coverages. The adsorbate's atoms vibrate harmonically on a rigid slab, with imaginary modes and those under 50 cm⁻¹ raised to that, which understates the entropy of what is loosely bound.", "°C": [200, 300, 400], "forward": {"rev-vdW-DF2_zero_point_change_to_the_top_eV": -0.04, "rev-vdW-DF2_prefactor_over_the_top_at_300_°C_per_s": "9.2e+12", "log10_rate_constant_per_s": {"rev-vdW-DF2": [9.1, 9.8, 10.3], "r²SCAN+rVV10": [9.0, 9.7, 10.3], "optB88-vdW": [9.8, 10.4, 10.8], "RPBE": [9.9, 10.5, 10.9], "range": [0.9, 0.8, 0.6], "range_without_RPBE": [0.8, 0.7, 0.5]}}, "backward": {"rev-vdW-DF2_zero_point_change_to_the_top_eV": -0.03, "rev-vdW-DF2_prefactor_over_the_top_at_300_°C_per_s": "5.3e+12", "log10_rate_constant_per_s": {"rev-vdW-DF2": [6.1, 7.3, 8.1], "r²SCAN+rVV10": [6.1, 7.3, 8.1], "optB88-vdW": [6.6, 7.7, 8.5], "RPBE": [5.9, 7.1, 8.0], "range": [0.7, 0.6, 0.5], "range_without_RPBE": [0.5, 0.4, 0.4]}}}, "in_rev-vdW-DF2": {"apart": {"SiI2N(CH3)2*": "N to 1 Si; Si to 2 Si and 1 Ti; I to 1 Si and 1 Ti", "N(CH3)2*": "N to 1 Si and 1 Ti", "SiI2*": "I to 1 Si and 1 Ti; Si to 1 Si and 1 Ti"}, "along_the_path": {"before": {"eV_against_the_top_on_the_structures_mesh": -0.4, "parting_N5–Si10_Å": 1.93, "bonded": "N to 1 Si; Si to 2 Si and 1 Ti; I to 1 Si and 1 Ti"}, "top": {"eV_against_the_top_on_the_structures_mesh": 0.0, "parting_N5–Si10_Å": 3.07, "bonded": "N to 1 Si; Si to 1 Si and 1 Ti; I to 1 Si and 1 Ti"}, "after": {"eV_against_the_top_on_the_structures_mesh": -0.49, "parting_N5–Si10_Å": 4.07, "bonded": "N to 1 Si; Si to 2 Si and 2 Ti; I to 1 Si and 1 Ti"}}, "at_the_top": {"bonds_to_the_slab_Å": {"N5–Si(s)": [1.78], "Si10–Si(s)": [2.33], "Si10–Ti(s)": [2.47], "I12–Si(s)": [2.64], "I12–Ti(s)": [2.98]}, "own_bonds_Å": {"C1–N5": 1.46, "N5–C6": 1.46, "Si10–I11": 2.49, "Si10–I12": 3.0}, "bader_charge_e": -1.14, "bader_charges_e": {"C1": 0.33, "N5": -1.4, "C6": 0.32, "Si10": 0.39, "I11": -0.42, "I12": -0.37}, "work_function_eV": {"clean": 4.95, "with_it": 4.47}, "d_band_centre_of_the_bonded_atoms_when_clean_eV": 1.01, "largest_move_of_a_slab_atom_Å": 0.44, "wavenumbers_cm-1": "19 34 35 57 63 95 99 111 131 162 187 232 255 261 293 299 394 523 923 1036 1062 1102 1139 1220 1382 1406 1410 1423 1427 1445 2824 2857 2932 2948 2997 3000", "structure_Å": "C1 0.00 0.00 2.32; H2 0.10 0.45 3.32; H3 -0.11 -1.10 2.45; H4 -0.92 0.38 1.85; N5 1.17 0.34 1.52; C6 2.40 -0.08 2.18; H7 3.28 0.32 1.66; H8 2.50 -1.18 2.22; H9 2.42 0.30 3.22; Si10 2.33 3.16 1.15; I11 2.91 3.42 3.56; I12 -0.58 3.68 1.65; Si(s) 1.06 0.34 -0.25; Ti(s) 2.86 2.36 -1.12; Si(s) 2.80 5.17 0.08; Ti(s) 0.17 4.71 -1.04; Si(s) -1.65 2.61 -0.51"}}, "notes": ["Past the top further bonds part, to give N(CH3)2* + SiI* + I*, so the path doesn't end at the equation's products, and any backward rate follows only from detailed balance."], "doubts": ["Some of these results are doubtful; see the notes after them."], "notes_on_the_results": {"doubts": ["On a rigid slab the saddle has no imaginary mode, so its lowest one is left out of the rates."]}, "run_times": ["a search for a fragment's poses with the learned potential PET-MAD (102 atoms): 706 s on 16 vCPUs (AMD EPYC).", "a search for a step's saddles with the learned potential PET-MAD (102 atoms): 1,775 s on 16 vCPUs (AMD EPYC).", "rev-vdW-DF2 search for a saddle and its ends in our DFT code, with the learned potential PET-MAD choosing the steps (102 atoms): 565 s on 16 vCPUs (AMD EPYC).", "rev-vdW-DF2 relaxation of a slab in our DFT code (90 atoms): 52 s on 16 vCPUs (Intel Xeon).", "rev-vdW-DF2 single point on a slab in our DFT code, with a search for lower electronic states, 3 runs (90 to 102 atoms): 31 to 441 s each on 16 vCPUs (AMD EPYC, Intel Xeon).", "r²SCAN+rVV10 single point on a slab in our DFT code, with a search for lower electronic states, 2 runs (90 to 102 atoms): 119 to 249 s each on 16 vCPUs (AMD EPYC, Intel Xeon).", "optB88-vdW single point on a slab in our DFT code, with a search for lower electronic states, 2 runs (90 to 102 atoms): 33 to 62 s each on 16 vCPUs (AMD EPYC).", "RPBE single point on a slab in our DFT code, with a search for lower electronic states, 2 runs (90 to 102 atoms): 39 to 44 s each on 16 vCPUs (AMD EPYC).", "searches for saddles and their ends with a learned potential, and not DFT (102 atoms): 17 s on one shared H100.", "rev-vdW-DF2 force constants of an adsorbate by finite differences in our DFT code, 2 runs (102 atoms): 517 to 1,282 s each on 16 vCPUs (AMD EPYC, Intel Xeon)."]}